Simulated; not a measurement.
{"material": "amorphous Si₅₆N₄₄ at 2.637 g/cm³", "family": "covalent amorphous films", "design": {"base": "Si", "second": "N", "second_percent": 44, "third": null, "third_percent": 0, "fourth": null, "fourth_percent": 0, "packing": 94}, "nominal_atomic_percent": {"N": 44.0, "Si": 56.0}, "method": "One cell of this glass, which learned potentials quenched from the melt and DFT then relaxed. One cell's values scatter about the glass's. Springs hindered gas molecules from forming while it was hot, and where there is Si they also hinder any O from bonding to C or H. The density is an input. So fast a quench leaves far more dangling bonds than a real film has, and the composition may really crystallise or unmix. VASP then calculated the cells in r²SCAN+rVV10 at one k-point, without spin. A cell counts as relaxed if no force is over 0.15 eV/Å. A learned potential proposes how the ions follow a strain or a field, and directions in which it slides are pinned. That can leave one cell's modulus a fifth too high. The moduli are Voigt's averages, an upper bound. Neighbours are counted within 0.4 Å of the sum of their covalent radii but not across four-membered rings, and their means are over the atoms other than hydrogen. The mean bond length averages each kind of bond's median, and leaves out bonds to hydrogen. The formation energy is from the elements' crystals and molecules, whose runs had their own cutoff and k-meshes, with no correction. The electrons' responses are plain r²SCAN's. The spectrum is of independent electrons on a finer mesh, with the empty bands raised by HSE06's shift. The index is at 633 nm, from ε∞ in a finite field, with that spectrum's dispersion. A defect's absorption can pull a cell's index below √ε∞.", "check_against_measurements": {"summary": "Against measurements on deposited films, at their measured densities, this method's mean error, and its root-mean-square error in a change, were: Young's modulus 15% high and 31% (9 cases, and 4 with no value); index 31% high and 76% (10 cases, and 7 with no value); dielectric constant κ 4% low and 23% (13 cases, and 1 with no value). Over amorphous materials of all sorts, they were 1% high and 2% for 50 bond lengths, and 1% high and 13% for 53 coordination numbers. The index did no better than predicting no change. No formation energy or thermal conductivity was compared.", "properties": {"Young's modulus": {"bar": "missed, with an error in a change of 31%, against a bar of 22% and 143% for predicting no change", "least_change_taken_as_resolved": "37%"}, "dielectric constant κ": {"bar": "missed, with an error in a change of 23%, against a bar of 15% and 40% for predicting no change", "least_change_taken_as_resolved": "27%"}, "mean bond length": {"bar": "missed, with an error in a change of 2.7% among films, against a bar of 2% and 22% for predicting no change", "least_change_taken_as_resolved": "4%"}, "mean coordination number": {"bar": "missed, with an error in a change of 13% (15% among films), against a bar of 10% and 69% for predicting no change", "least_change_taken_as_resolved": "17%"}}, "failed": {"refractive index": "an error in a change of 76%, against a bar of 3.5% and 18% for predicting no change"}}, "atoms_in_the_cell": {"N": 44, "Si": 56}, "density_g_per_cm3": 2.637, "youngs_modulus_gpa": 185.914, "mean_coordination": 3.56, "mean_bond_length_angstrom": 1.908, "formation_energy_ev_per_atom": -0.736, "pressure_gpa": -0.578, "bulk_modulus_gpa": 118.51, "shear_modulus_gpa": 75.054, "failures": [], "structure_from_the_learned_potential": {"cubic_cell_side_angstrom": 11.129, "positions_angstrom": {"N": [[6.261, 8.005, 2.861], [2.926, 10.129, 0.085], [5.934, 1.558, 8.414], [10.845, 3.16, 1.859], [9.933, 4.058, 9.03], [5.274, 6.155, 1.537], [2.842, 5.309, 6.121], [8.542, 6.576, 9.116], [0.461, 6.468, 6.488], [1.913, 7.464, 4.248], [3.322, 5.608, 10.82], [2.265, 7.14, 8.544], [9.361, 1.757, 10.894], [9.399, 8.946, 1.366], [4.709, 3.499, 9.909], [0.962, 9.565, 2.109], [6.156, 5.892, 10.267], [3.142, 1.246, 9.606], [8.162, 6.405, 1.013], [6.182, 7.99, 8.211], [7.254, 8.485, 10.61], [0.818, 0.832, 0.311], [8.719, 1.818, 8.083], [1.485, 4.844, 8.702], [1.902, 3.33, 11.002], [4.402, 6.288, 4.07], [2.868, 10.005, 8.277], [10.416, 8.175, 4.779], [3.767, 2.74, 7.286], [3.407, 8.202, 2.102], [7.249, 4.064, 8.575], [5.334, 4.06, 5.403], [9.969, 0.51, 2.204], [7.031, 5.283, 3.434], [3.934, 7.752, 6.47], [10.351, 5.254, 4.22], [1.56, 9.03, 6.461], [5.264, 10.388, 9.709], [4.505, 8.042, 10.602], [6.439, 6.556, 5.877], [0.155, 3.705, 6.522], [8.988, 5.341, 6.674], [4.87, 5.387, 7.853], [0.371, 2.113, 8.998]], "Si": [[0.326, 3.696, 8.27], [4.365, 2.222, 8.822], [3.529, 3.924, 11.119], [9.768, 2.357, 9.348], [9.493, 6.838, 4.016], [1.138, 4.054, 1.355], [4.166, 4.318, 6.664], [9.163, 0.411, 7.156], [10.555, 5.174, 5.958], [2.53, 2.376, 4.342], [1.578, 1.833, 10.209], [7.611, 6.774, 10.533], [6.864, 6.449, 2.15], [4.766, 6.44, 11.093], [8.697, 5.025, 8.36], [6.103, 9.576, 2.03], [1.925, 6.109, 9.907], [4.115, 9.104, 0.786], [6.604, 2.832, 5.417], [5.708, 0.684, 5.185], [9.594, 7.205, 1.638], [11.098, 0.376, 5.952], [3.088, 1.06, 2.537], [1.799, 5.883, 7.393], [3.531, 10.697, 9.689], [7.872, 0.834, 0.036], [5.77, 4.705, 9.148], [9.932, 9.825, 4.599], [0.765, 7.859, 5.503], [10.55, 1.62, 1.04], [4.674, 7.248, 2.719], [1.806, 10.82, 1.194], [5.832, 5.517, 4.667], [0.655, 6.411, 0.925], [5.782, 8.741, 9.701], [1.748, 7.983, 2.532], [3.586, 1.359, 6.126], [5.318, 0.48, 2.939], [3.191, 3.435, 2.354], [8.558, 10.055, 8.743], [0.291, 2.569, 5.162], [7.961, 9.642, 0.625], [8.563, 0.922, 3.178], [7.99, 7.926, 8.034], [7.968, 11.022, 5.224], [5.334, 6.96, 7.149], [1.974, 10.696, 6.868], [10.099, 3.643, 3.448], [10.402, 9.967, 2.372], [6.642, 0.24, 9.276], [3.219, 6.741, 5.166], [7.208, 2.57, 7.717], [8.139, 6.762, 5.988], [2.759, 8.44, 7.582], [7.699, 3.625, 3.412], [6.891, 1.931, 1.935]]}}, "structure_relaxed_by_dft": {"cubic_cell_side_angstrom": 11.129, "positions_angstrom": {"N": [[6.385, 8.037, 2.869], [3.014, 10.217, 0.163], [5.935, 1.572, 8.415], [10.835, 3.105, 1.89], [9.92, 4.067, 9.034], [5.308, 6.215, 1.558], [2.856, 5.31, 6.109], [8.523, 6.594, 9.107], [0.483, 6.469, 6.468], [1.949, 7.497, 4.254], [3.324, 5.63, 10.829], [2.265, 7.128, 8.551], [9.294, 1.778, 10.899], [9.522, 8.884, 1.167], [4.706, 3.522, 9.926], [0.978, 9.569, 2.125], [6.134, 5.918, 10.274], [3.134, 1.259, 9.609], [8.195, 6.365, 0.989], [6.184, 7.999, 8.206], [7.232, 8.472, 10.669], [0.775, 0.817, 0.319], [8.706, 1.828, 8.075], [1.476, 4.842, 8.706], [1.906, 3.326, 11.007], [4.445, 6.332, 4.076], [2.809, 10.005, 8.328], [10.448, 8.176, 4.736], [3.78, 2.765, 7.319], [3.513, 8.322, 2.167], [7.241, 4.083, 8.578], [5.328, 4.05, 5.39], [9.797, 0.402, 2.109], [7.053, 5.238, 3.42], [3.922, 7.762, 6.487], [10.345, 5.258, 4.214], [1.545, 9.039, 6.483], [5.266, 10.393, 9.674], [4.519, 8.091, 10.647], [6.44, 6.548, 5.871], [0.143, 3.707, 6.54], [9.0, 5.36, 6.676], [4.874, 5.401, 7.847], [0.342, 2.113, 9.024]], "Si": [[0.314, 3.694, 8.286], [4.365, 2.24, 8.852], [3.534, 3.943, 0.018], [9.735, 2.371, 9.36], [9.507, 6.84, 4.011], [1.158, 3.98, 1.386], [4.173, 4.321, 6.665], [9.136, 0.432, 7.12], [10.56, 5.178, 5.959], [2.505, 2.442, 4.413], [1.56, 1.831, 10.227], [7.598, 6.763, 10.538], [6.919, 6.442, 2.151], [4.76, 6.476, 11.122], [8.694, 5.04, 8.36], [6.286, 9.684, 2.182], [1.911, 6.1, 9.915], [4.244, 9.205, 0.832], [6.589, 2.803, 5.432], [5.644, 0.678, 5.227], [9.639, 7.164, 1.576], [11.067, 0.356, 5.913], [2.977, 1.108, 2.615], [1.806, 5.87, 7.387], [3.535, 10.713, 9.707], [7.783, 0.899, 0.093], [5.757, 4.725, 9.158], [9.876, 9.804, 4.572], [0.779, 7.872, 5.497], [10.475, 1.581, 1.051], [4.76, 7.321, 2.755], [1.815, 10.864, 1.235], [5.849, 5.499, 4.654], [0.726, 6.372, 0.991], [5.791, 8.749, 9.706], [1.834, 8.029, 2.549], [3.555, 1.377, 6.178], [5.175, 0.487, 2.999], [3.2, 3.416, 2.371], [8.625, 10.015, 8.73], [0.28, 2.565, 5.187], [8.442, 9.655, 0.011], [8.127, 0.285, 2.827], [7.979, 7.925, 8.007], [7.877, 10.939, 5.259], [5.334, 6.966, 7.146], [1.941, 10.706, 6.899], [10.106, 3.624, 3.475], [10.388, 9.908, 2.31], [6.635, 0.27, 9.299], [3.243, 6.756, 5.166], [7.201, 2.594, 7.706], [8.137, 6.761, 5.985], [2.74, 8.442, 7.607], [7.704, 3.554, 3.434], [6.733, 1.946, 1.949]]}}, "run_times": ["melt and quenches on learned NEPs in LAMMPS, and an anneal on PET-MAD-S 1.6, 6 runs (100 atoms): 2,370 to 2,580 s each on 4 vCPUs (Intel Xeon).", "r²SCAN+rVV10 relaxation in VASP, 6 runs (100 atoms): 295 to 1,048 s each on 16 vCPUs (AMD EPYC, Intel Xeon).", "r²SCAN response to a field in VASP, 4 runs (100 atoms): 718 to 1,931 s each on 16 vCPUs (AMD EPYC, Intel Xeon).", "r²SCAN+rVV10 force constants in VASP, 3 runs (100 atoms): 451 to 1,068 s each on 16 vCPUs (AMD EPYC, Intel Xeon).", "r²SCAN+rVV10 elastic constants in VASP, 6 runs (100 atoms): 602 to 1,130 s each on 16 vCPUs (AMD EPYC, Intel Xeon).", "HSE06 levels in VASP, 4 runs (100 atoms): 103 to 436 s each on 16 vCPUs (AMD EPYC).", "r²SCAN optical spectrum in VASP, 4 runs (100 atoms): 268 to 978 s each on 16 vCPUs (AMD EPYC, Intel Xeon).", "r²SCAN response to a field in VASP (again, by damped steps, as the Born charges had missed their sum rule), 2 runs (100 atoms): 1,747 to 3,431 s each on 16 vCPUs (AMD EPYC).", "r²SCAN+rVV10 force constants in VASP, with no result: 230 s on 16 vCPUs (Intel Xeon)."]}